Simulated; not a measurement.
{"formula": "RhTiTe4", "space_group": "C2/m", "property": "plasma frequency and Fermi velocity", "method": {"name": "r²SCAN+rVV10", "program": "The DFT code and BoltzTraP2 26.3.1", "known_error": "In our tests on 28 metals, its plasma frequencies missed the measured ones by 13% in the median and were mostly too high, most of all in the magnets Fe and FeSn, at 1.7 and 2.6 times the measured."}, "notes": ["BoltzTraP2 interpolated the bands from 384 irreducible k-points. The sums over the Fermi surface are at 300 K, without spin–orbit coupling. The plasma frequency is Drude's, unscreened. All electrons are taken to have one mean free path λ, which isn't calculated. Correlations that make electrons heavier are left out."], "structure": {"cell": {"a": 13.809, "b": 3.773, "c": 6.201, "beta": 98.44}, "sites": [["Rh", "2a", 0, 0, 0], ["Ti", "2d", 0, 0.5, 0.5], ["Te", "4i", 0.1264, 0, 0.3739], ["Te", "4i", 0.379, 0, 0.1095]], "relaxed_in": "r²SCAN+rVV10", "starting_structure": "a calculated one from the Alexandria database"}, "values": {"plasma_frequency_eV": 2.73, "rms_fermi_velocity_1e5_m_per_s": 4.51, "resistivity_times_mean_free_path_1e-16_ohm_m2": 30.8, "lowest_plasma_frequency_eV": 1.04, "highest_plasma_frequency_eV": 3.81, "resistivity_times_mean_free_path_along_best_axis_1e-16_ohm_m2": 16.7, "resistivity_times_mean_free_path_along_worst_axis_1e-16_ohm_m2": 165}, "ground_state": {"method": "r²SCAN+rVV10", "program": "dft", "energy_above_hull_meV_per_atom": 76, "magnetic_order": "none"}, "notes_on_the_results": {"notes": ["The plasma frequency is 3.81 eV along b, 2.58 along c and 1.04 normal to the bc plane, with a root mean square of 2.73. On their own k-mesh, these sums have 0.37 states per eV and atom at the Fermi level.", "The resistivity times λ is 16.7 × 10⁻¹⁶ Ω m² along b, 31.7 along c and 165 normal to the bc plane, with a harmonic mean of 30.8."]}, "run_times": {"this_property": ["r²SCAN+rVV10 single point with band energies, 3 runs (6 atoms, 288 k-points): from 9 s (bands at 148 k-points) to 16 s (bands at 384 k-points) on 16 vCPUs (AMD EPYC), summing to 38 s.", "BoltzTraP2, band interpolation and Boltzmann transport, 2 runs (6 atoms, 4 bands): 2 s (148 irreducible k-points) and 3 s (384 irreducible k-points) on 4 vCPUs (Intel Xeon).", "Together these used 10 vCPU-minutes."]}}